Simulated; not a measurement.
{"material": "amorphous TiZrO₄ on 4H-SiC", "family": "amorphous insulators on GaN and silicon carbide", "design": {"channel": "4H-SiC", "host": "Zr", "guest": "Ti", "share": 0.5, "nitrogen": 0}, "what": "one cell of amorphous TiZrO₄", "formula": "Ti17Zr17O68", "method": "Quenched from the melt with the learned potential PET-MAD, which also gave the vibrations, and relaxed with its cell in r²SCAN (our DFT code). The gap with vibrations is from one snapshot, so its difference from the gap at rest is noisy. A gap is at Γ. It passes over one filled level for every 20 anions, and up to as many empty ones that are spread over fewer than ten atoms. The optical permittivity is from r²SCAN in VASP.", "check_against_measurements": {"summary": "Barriers for holes were compared with 18 photoemission values from three groups, mostly of simple oxides on GaN. A change of insulator within one group's values was 0.63 eV off, against 1.03 eV for predicting no change, but among the metal oxides alone it was hardly better than predicting no change. Barriers for electrons failed the same check (1.6 eV off, no better than no change), and oxynitrides, the interface's own dipole and the other properties are unchecked.", "properties": {"barrier for holes": {"bar": "missed, with an error in a change of 0.63 eV, where 0.5 was allowed and predicting no change gives 1.03", "least_change_taken_as_resolved": "0.65 eV"}}, "failed": {"barrier for electrons": "an error in a change of 1.63 eV, against a bar of 0.50 and 1.60 for predicting no change"}}, "caveats": ["The hybrid's gaps of these glasses can miss those of real films by about 2 eV either way. Silica's is 9.9 eV against a measured 8.9 (Afanas'ev and Stesmans, 2000), and MgO's barriers on GaN are 2.3 eV for holes and 0.1 for electrons, against a measured 1.2 and 2.8 (Supardan and colleagues, 2019)."], "caution": "Some of these results are doubtful; see the notes after them.", "quench_ps": 14.1, "partly_crystallised": false, "density_g_cm3": 4.28, "optical_permittivity_zz": 4.651, "gap_ev": {"r2scan": 3.615, "hse06": 4.848, "dielectric_dependent_pbe0": 5.274, "dielectric_dependent_pbe0_with_vibrations": 5.057}, "cations": {"Ti": {"anions_around": 5.294, "median_bond_angstrom": 1.921}, "Zr": {"anions_around": 6.529, "median_bond_angstrom": 2.123}}, "largest_force_left_ev_angstrom": 0.049, "structure_from_learned_potential": {"lattice_angstrom": [[11.041, 0.0, 0.0], [0.0, 11.041, 0.0], [0.0, 0.0, 11.041]], "sites_fractional": [["O", 0.4824, 0.2545, 0.2457], ["Ti", 0.3017, 0.5286, 0.7056], ["Ti", 0.076, 0.3241, 0.5731], ["O", 0.6065, 0.0465, 0.7816], ["Ti", 0.701, 0.9069, 0.737], ["O", 0.6417, 0.3642, 0.4335], ["O", 0.2717, 0.0203, 0.1132], ["Ti", 0.5955, 0.6004, 0.0477], ["O", 0.7302, 0.7386, 0.6763], ["O", 0.3929, 0.4799, 0.5464], ["Zr", 0.8712, 0.1605, 0.1136], ["O", 0.9797, 0.7638, 0.806], ["O", 0.8578, 0.993, 0.7338], ["O", 0.798, 0.9757, 0.1476], ["O", 0.7009, 0.9318, 0.5713], ["Zr", 0.8433, 0.6801, 0.913], ["O", 0.5257, 0.7427, 0.5292], ["O", 0.7563, 0.0929, 0.3994], ["Zr", 0.1684, 0.1421, 0.9596], ["O", 0.5987, 0.2153, 0.9427], ["O", 0.9172, 0.3266, 0.0584], ["Ti", 0.7105, 0.4814, 0.3306], ["O", 0.1405, 0.8124, 0.6155], ["O", 0.2231, 0.257, 0.5913], ["O", 0.729, 0.616, 0.414], ["O", 0.2987, 0.4397, 0.2663], ["O", 0.7927, 0.3403, 0.8431], ["O", 0.5873, 0.4366, 0.9479], ["O", 0.9472, 0.8112, 0.2913], ["O", 0.7109, 0.2193, 0.1893], ["Zr", 0.2302, 0.5202, 0.4173], ["Zr", 0.316, 0.6933, 0.9297], ["Zr", 0.5846, 0.3168, 0.1013], ["O", 0.3478, 0.1262, 0.8799], ["O", 0.8274, 0.1091, 0.9356], ["O", 0.2721, 0.1848, 0.33], ["O", 0.9585, 0.6908, 0.5362], ["Zr", 0.0888, 0.8296, 0.4353], ["O", 0.0222, 0.4259, 0.7033], ["Ti", 0.0502, 0.7505, 0.1595], ["O", 0.0269, 0.0537, 0.0435], ["O", 0.6581, 0.6295, 0.8807], ["O", 0.2079, 0.7375, 0.0753], ["O", 0.4351, 0.6003, 0.0261], ["O", 0.3967, 0.3188, 0.0471], ["Zr", 0.1475, 0.0714, 0.249], ["Ti", 0.7166, 0.1778, 0.8227], ["O", 0.5419, 0.8333, 0.7726], ["O", 0.1929, 0.6121, 0.8145], ["Zr", 0.0317, 0.6296, 0.6947], ["Ti", 0.9596, 0.3905, 0.8631], ["O", 0.0928, 0.4069, 0.4324], ["Zr", 0.9367, 0.9487, 0.9036], ["Zr", 0.7931, 0.7631, 0.5041], ["O", 0.1809, 0.5624, 0.594], ["Ti", 0.3079, 0.8604, 0.151], ["O", 0.849, 0.5502, 0.7785], ["O", 0.3136, 0.0147, 0.6542], ["Zr", 0.8418, 0.0837, 0.5667], ["Zr", 0.5298, 0.8734, 0.3953], ["O", 0.4201, 0.6299, 0.7636], ["O", 0.4677, 0.2416, 0.5089], ["O", 0.7138, 0.8508, 0.3477], ["O", 0.9911, 0.5219, 0.9537], ["Zr", 0.5874, 0.1634, 0.3663], ["Ti", 0.3158, 0.2959, 0.2022], ["O", 0.4015, 0.8215, 0.282], ["O", 0.6247, 0.7507, 0.1126], ["Ti", 0.5298, 0.3839, 0.5675], ["O", 0.773, 0.8537, 0.8957], ["Zr", 0.4572, 0.9655, 0.8748], ["Ti", 0.6837, 0.4727, 0.8032], ["O", 0.8525, 0.4382, 0.2705], ["Ti", 0.9196, 0.4871, 0.1222], ["Ti", 0.5609, 0.6893, 0.678], ["Ti", 0.8491, 0.9532, 0.3112], ["O", 0.9628, 0.0904, 0.2691], ["O", 0.3133, 0.3922, 0.7902], ["O", 0.3008, 0.8511, 0.8271], ["O", 0.7425, 0.1976, 0.6598], ["Ti", 0.2011, 0.9217, 0.7203], ["O", 0.7937, 0.5777, 0.0659], ["O", 0.6216, 0.527, 0.6524], ["Zr", 0.3099, 0.1234, 0.5069], ["O", 0.4068, 0.8427, 0.017], ["O", 0.0325, 0.5914, 0.1838], ["O", 0.1497, 0.88, 0.2427], ["O", 0.5698, 0.0042, 0.2529], ["Ti", 0.6399, 0.9166, 0.1279], ["O", 0.0763, 0.2695, 0.8808], ["O", 0.982, 0.1954, 0.5509], ["O", 0.959, 0.7969, 0.0334], ["O", 0.4737, 0.0311, 0.4549], ["O", 0.1779, 0.6833, 0.376], ["O", 0.5755, 0.9928, 0.007], ["O", 0.1018, 0.0092, 0.826], ["Zr", 0.4379, 0.2913, 0.8691], ["O", 0.1732, 0.2309, 0.1281], ["O", 0.5593, 0.333, 0.7316], ["O", 0.1752, 0.0021, 0.4334], ["O", 0.9188, 0.9246, 0.4766], ["O", 0.6102, 0.485, 0.1879]]}, "structure_after_r2scan": {"lattice_angstrom": [[11.038, 0.115, -0.158], [0.115, 11.225, 0.046], [-0.158, 0.046, 10.813]], "sites_fractional": [["O", 0.4796, 0.257, 0.2469], ["Ti", 0.3076, 0.536, 0.7008], ["Ti", 0.0804, 0.3205, 0.5809], ["O", 0.5982, 0.0504, 0.7774], ["Ti", 0.6952, 0.9145, 0.7324], ["O", 0.6433, 0.3614, 0.438], ["O", 0.2667, 0.0199, 0.1102], ["Ti", 0.6029, 0.6033, 0.0501], ["O", 0.7362, 0.7414, 0.6841], ["O", 0.3893, 0.4813, 0.5409], ["Zr", 0.8632, 0.1619, 0.1093], ["O", 0.9746, 0.7597, 0.8068], ["O", 0.8572, 0.9831, 0.7274], ["O", 0.7939, 0.9789, 0.1424], ["O", 0.692, 0.9284, 0.5634], ["Zr", 0.8368, 0.6907, 0.909], ["O", 0.5382, 0.7413, 0.5293], ["O", 0.7581, 0.0879, 0.3966], ["Zr", 0.1638, 0.1342, 0.9571], ["O", 0.5935, 0.2227, 0.9461], ["O", 0.9097, 0.3252, 0.0535], ["Ti", 0.7181, 0.4774, 0.3374], ["O", 0.147, 0.8115, 0.6164], ["O", 0.2258, 0.246, 0.6036], ["O", 0.7374, 0.6103, 0.4212], ["O", 0.2896, 0.4347, 0.2619], ["O", 0.7938, 0.3373, 0.8296], ["O", 0.6082, 0.4435, 0.957], ["O", 0.9501, 0.8127, 0.2896], ["O", 0.7083, 0.223, 0.1922], ["Zr", 0.2242, 0.5198, 0.4125], ["Zr", 0.3177, 0.6937, 0.9339], ["Zr", 0.5811, 0.3247, 0.1034], ["O", 0.3396, 0.1243, 0.8788], ["O", 0.8188, 0.112, 0.9268], ["O", 0.2717, 0.1818, 0.3301], ["O", 0.9618, 0.6921, 0.5394], ["Zr", 0.0911, 0.8316, 0.4355], ["O", 0.0242, 0.4283, 0.7032], ["Ti", 0.0552, 0.7455, 0.1637], ["O", 0.0209, 0.054, 0.0428], ["O", 0.6535, 0.6366, 0.8758], ["O", 0.2116, 0.7375, 0.0809], ["O", 0.442, 0.5996, 0.0282], ["O", 0.3937, 0.3221, 0.0414], ["Zr", 0.144, 0.0711, 0.249], ["Ti", 0.7027, 0.187, 0.8128], ["O", 0.5414, 0.8375, 0.7691], ["O", 0.1961, 0.6134, 0.8153], ["Zr", 0.0338, 0.6238, 0.7015], ["Ti", 0.9599, 0.3852, 0.8647], ["O", 0.0972, 0.4006, 0.437], ["Zr", 0.9327, 0.949, 0.9042], ["Zr", 0.7951, 0.7593, 0.5066], ["O", 0.1792, 0.566, 0.5911], ["Ti", 0.3083, 0.8635, 0.1537], ["O", 0.8489, 0.5484, 0.7867], ["O", 0.3272, 0.0088, 0.662], ["Zr", 0.8493, 0.0818, 0.564], ["Zr", 0.5398, 0.881, 0.4026], ["O", 0.4199, 0.6402, 0.7617], ["O", 0.4641, 0.2454, 0.5094], ["O", 0.7179, 0.8467, 0.3438], ["O", 0.0048, 0.5071, 0.9593], ["Zr", 0.5886, 0.1657, 0.3683], ["Ti", 0.3113, 0.293, 0.1995], ["O", 0.4036, 0.8317, 0.2901], ["O", 0.6306, 0.7541, 0.1082], ["Ti", 0.5289, 0.3813, 0.5672], ["O", 0.7675, 0.8615, 0.8979], ["Zr", 0.4493, 0.9627, 0.8655], ["Ti", 0.6897, 0.475, 0.8075], ["O", 0.8569, 0.4345, 0.2716], ["Ti", 0.9239, 0.4849, 0.1207], ["Ti", 0.567, 0.6897, 0.6851], ["Ti", 0.8489, 0.9509, 0.308], ["O", 0.9599, 0.0889, 0.2682], ["O", 0.3203, 0.4013, 0.7871], ["O", 0.2939, 0.8503, 0.8293], ["O", 0.734, 0.1869, 0.6476], ["Ti", 0.2008, 0.9255, 0.7162], ["O", 0.8005, 0.58, 0.062], ["O", 0.6166, 0.524, 0.6572], ["Zr", 0.3134, 0.1205, 0.5097], ["O", 0.4074, 0.8421, 0.0194], ["O", 0.0346, 0.5888, 0.1871], ["O", 0.1504, 0.8837, 0.2447], ["O", 0.5716, 0.0065, 0.253], ["Ti", 0.6357, 0.9189, 0.1239], ["O", 0.0741, 0.2623, 0.8721], ["O", 0.9808, 0.1982, 0.559], ["O", 0.96, 0.7963, 0.035], ["O", 0.4783, 0.038, 0.4569], ["O", 0.172, 0.6838, 0.3692], ["O", 0.565, 0.9984, 0.0034], ["O", 0.0967, 0.0055, 0.8231], ["Zr", 0.4287, 0.2799, 0.8643], ["O", 0.1693, 0.2281, 0.1244], ["O", 0.5619, 0.3232, 0.7345], ["O", 0.1745, 0.0046, 0.4403], ["O", 0.9202, 0.9228, 0.4786], ["O", 0.6141, 0.4892, 0.1953]]}, "notes_on_the_results": {"known_limit": "Against 12 measured cases on GaN and SiC, ten of this method's conduction edges were within about 0.8 eV, as often high as low. MgO's was about 3 eV too low, and that of an oxide of Al and Ti 1.5 eV too high. So a change in the barrier for electrons between insulators was no better than predicting none. "}, "run_times": ["r²SCAN and HSE06 on the channel's crystal in our DFT code (8 atoms): 8 s on 16 vCPUs (Intel Xeon).", "melt, quench and vibrations of the glass with PET-MAD, 6 runs (102 atoms): 2,194 to 2,391 s each on 4 vCPUs (AMD EPYC).", "r²SCAN relaxation of the glass in our DFT code, 6 runs (102 atoms): 197 to 499 s each on 16 vCPUs (AMD EPYC, Intel Xeon).", "levels of the glass in our DFT code, once with HSE06 and twice with dielectric-dependent PBE0, 6 runs (102 atoms): 235 to 351 s each on 16 vCPUs (AMD EPYC, Intel Xeon).", "melt and quench of the insulator on the channel with PET-MAD, 10 runs (276 atoms): 618 to 2,165 s each on 16 vCPUs (AMD EPYC, Intel Xeon).", "r²SCAN relaxation of the stack in our DFT code, 10 runs (372 atoms): 172 to 647 s each on 16 vCPUs (AMD EPYC, Intel Xeon)."]}